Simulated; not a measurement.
{"material": "amorphous SiO₂/largely crystalline HfO₂ with an oxide layer of 75% Sn and 25% Ag", "family": "dipole layers between amorphous silica and largely crystalline hafnia", "design": {"dopant": "Sn", "codopant": "Ag", "share": 25}, "added_cations_1e14_per_cm2": {"Ag": 1.81, "Sn": 5.44}, "method": "Learned potentials made this structure. NEP89 quenched the two films, and PET-MAD relaxed them, and then, with every mass set to 25 u, melted the middle of the stack at 5000 K, held it at 3200 K for 4.5 ps, cooled it to 1400 K in 9 ps and then to 100 K, and relaxed it. r²SCAN at 500 eV (PAW, Γ point, dipole correction) then relaxed it for up to 12 steps, towards 0.12 eV/Å. Atoms tagged 0 stayed where the potentials put them, and those tagged 2 moved as one body. The undoped stacks' and crystalline oxides' values were calculated beforehand in the DFT code, with the same PAW files. A threshold shift is the vacuum step of a blank, which is the same stack with a layer of HfO₂, less this stack's.", "check_against_measurements": "This method missed its check: for six elements, differences between mean shifts were 0.32 V off, where 0.25 was allowed and predicting no change gives 0.44. That supports a large change's direction, and not its size. The other quantities are unchecked. No measured shift was compared for Ag. No measured shift was compared for Sn.", "limits": "There is no silicon channel, gate metal or fixed charge, and the layer was put at the interface by hand. The potentials have no explicit long-range electrostatics. PET-MAD's energies favour large dipoles more than r²SCAN's do, so it probably exaggerates differences between layers. The slab's free faces can set its gap. The melt's height is fixed by an assumed volume for each oxide, which the added thickness mostly repeats.", "note": "This is one small glass. Its step scatters from glass to glass by 0.6 to 1.2 V, depending on the layer, so only the mean of many is a prediction. A state's shares are as the DFT code divides it among the atoms, and another division would give other shares.", "zero_of_the_shifts": "The blank only adds HfO₂ to HfO₂, which should shift nothing, yet its vacuum step lies 0.26 ± 0.05 V from that of the stack with no layer, for an unknown cause. So the zero of these shifts is unsure by about that much, and those from the blank were mostly more negative than the measured ones. This layer's mean shift is negative from the blank and positive from the stack with no layer, so the calculation doesn't show which way it moves a threshold.", "threshold_shift_of_all_cells_V": {"mean": -0.268, "standard_error": 0.071, "cells": 116, "mean_from_the_stack_with_no_layer": 0.018}, "r2SCAN": {"vacuum_step_hafnia_less_silica_eV": -1.698, "slab_gap_eV": 2.068, "highest_filled_state_shares": {"O": 0.48, "Si": 0.03, "Hf": 0.0, "Sn": 0.0, "Ag": 0.48}, "lowest_empty_state_shares": {"O": 0.56, "Si": 0.04, "Hf": 0.03, "Sn": 0.31, "Ag": 0.06}, "threshold_shift_V": 0.008, "largest_force_left_eV_per_angstrom": 0.105, "dopants": {"Ag": {"effective_coordination_number": 2.91, "oxygen_bond_angstrom": 2.287, "share_of_its_oxygens_on_Si": 0.67, "share_of_its_oxygens_on_Hf": 0.5}, "Sn": {"effective_coordination_number": 4.48, "oxygen_bond_angstrom": 2.016, "share_of_its_oxygens_on_Si": 0.41, "share_of_its_oxygens_on_Hf": 0.63}}, "Si_O_Si_bridges": 41, "oxygens_on_one_Si": 14, "O_O_bonds": 0}, "structure_from_the_learned_potentials": {"cell_angstrom": [10.5, 10.5, 29.0], "elements": "O O O O O O O O O Si O O Si Si O Si Si Si O O O O O O O Si O O O O O Si O O O O O O O O O O Si Si Si O Si O O O Si O O O Si Si O O Si Si Si O Si O Si Si O O Si O Si Si O Hf O O O O O O O Hf Hf O O O Hf Hf O Hf O O O Hf Hf O Hf O O O Hf O O O O O O Hf O O O O Hf O O Hf O Hf Hf O O O O Hf O Hf O O O O O Hf O Hf Hf O Hf Hf O Hf O Hf O O O Sn O O Sn O O O Ag O Sn O Sn O O Sn Ag O O Sn O", "tags": "100100010010101110101101110110001101111000110010000000101110111110110000222121121221112121122211111112121211212221111122122112111222221221222122111111111111111111111", "positions_angstrom": [[1.909, 2.268, 10.332], [7.977, 2.748, 6.805], [0.426, 9.484, 7.388], [3.492, 9.788, 12.613], [2.584, 2.646, 5.678], [4.185, 0.449, 6.139], [9.515, 9.741, 5.201], [1.71, 5.685, 9.864], [2.039, 4.202, 7.704], [7.746, 1.691, 8.001], [2.969, 10.469, 10.054], [6.371, 1.012, 7.544], [2.854, 1.39, 9.321], [0.568, 9.525, 5.761], [6.035, 7.113, 8.99], [5.492, 5.676, 9.356], [1.697, 5.248, 11.422], [9.56, 9.828, 8.176], [7.13, 7.331, 17.925], [1.297, 8.131, 5.264], [8.882, 8.23, 11.952], [4.662, 8.611, 10.544], [8.597, 4.931, 5.564], [9.658, 0.441, 13.929], [7.137, 2.078, 9.523], [1.034, 2.429, 11.69], [0.085, 3.268, 6.176], [0.678, 4.027, 11.715], [8.137, 0.163, 11.786], [8.351, 9.051, 7.42], [9.152, 0.88, 8.005], [5.559, 10.349, 6.797], [5.432, 5.645, 10.966], [0.848, 6.487, 12.112], [2.138, 6.81, 7.44], [5.348, 0.572, 10.997], [9.661, 9.484, 9.754], [5.315, 3.118, 11.269], [0.926, 2.474, 15.694], [9.245, 4.48, 8.148], [2.243, 1.184, 7.83], [7.773, 6.522, 7.515], [1.794, 6.778, 15.42], [1.981, 1.71, 14.657], [9.147, 3.828, 6.64], [1.614, 5.299, 5.381], [4.785, 4.503, 11.899], [8.038, 7.598, 5.178], [1.598, 0.23, 5.428], [6.657, 4.666, 8.775], [1.607, 3.85, 6.186], [4.051, 5.562, 8.698], [10.165, 6.702, 6.544], [6.602, 9.758, 5.657], [5.613, 1.948, 10.182], [1.216, 6.734, 6.105], [1.761, 2.006, 13.078], [1.936, 0.09, 14.957], [5.763, 8.621, 9.377], [2.69, 1.112, 6.261], [8.455, 9.371, 10.873], [3.175, 4.799, 11.9], [8.953, 1.241, 12.673], [7.158, 9.186, 9.946], [4.089, 10.009, 11.172], [8.066, 5.465, 8.696], [4.334, 2.079, 9.144], [10.134, 1.667, 11.628], [8.619, 6.443, 6.142], [5.19, 9.317, 8.029], [2.451, 5.576, 8.452], [8.099, 9.102, 5.808], [5.546, 3.923, 22.004], [4.077, 7.424, 23.392], [2.781, 2.177, 23.767], [6.893, 3.925, 18.153], [5.223, 9.173, 23.817], [4.198, 9.41, 19.657], [8.602, 6.008, 10.116], [8.076, 3.925, 21.814], [1.597, 5.98, 16.848], [6.663, 5.673, 22.295], [1.412, 2.176, 22.292], [1.689, 2.2, 20.216], [6.877, 5.705, 20.084], [8.295, 8.444, 15.31], [1.413, 9.175, 22.289], [7.149, 4.033, 14.131], [10.474, 2.173, 23.818], [3.06, 0.648, 19.715], [9.911, 3.511, 18.796], [2.782, 9.178, 23.764], [2.78, 5.679, 23.766], [4.076, 0.423, 23.394], [8.178, 4.018, 19.739], [4.34, 4.658, 16.995], [5.567, 5.566, 18.204], [8.492, 5.408, 13.381], [6.491, 2.696, 15.445], [3.005, 7.888, 15.417], [5.688, 9.085, 18.321], [2.826, 7.425, 21.807], [1.676, 9.152, 20.212], [5.221, 5.673, 23.817], [6.974, 0.248, 18.08], [8.031, 5.676, 23.771], [7.404, 2.143, 20.124], [8.175, 0.274, 19.754], [0.296, 3.926, 22.005], [6.869, 9.08, 20.106], [0.297, 7.426, 22.004], [10.475, 9.175, 23.817], [9.327, 7.425, 23.397], [4.178, 5.388, 19.667], [1.771, 3.667, 17.918], [6.995, 2.15, 17.174], [9.415, 5.68, 19.925], [0.208, 1.996, 17.604], [4.075, 3.923, 23.395], [8.076, 0.425, 21.812], [9.365, 9.067, 20.042], [8.033, 2.177, 23.772], [8.078, 7.424, 21.813], [0.222, 5.41, 18.308], [1.677, 5.782, 19.919], [6.664, 2.175, 22.297], [4.178, 2.234, 19.387], [9.901, 7.465, 18.177], [0.009, 10.036, 16.752], [2.826, 0.425, 21.808], [5.548, 0.425, 22.005], [9.329, 0.424, 23.396], [0.298, 0.425, 22.001], [1.412, 5.677, 22.291], [3.034, 7.5, 19.579], [5.223, 2.174, 23.822], [6.664, 9.175, 22.294], [0.337, 9.282, 18.624], [5.55, 7.424, 22.004], [9.326, 3.924, 23.399], [8.032, 9.177, 23.77], [8.344, 7.362, 19.686], [2.824, 3.925, 21.81], [10.474, 5.675, 23.819], [5.417, 4.6, 13.369], [2.92, 3.818, 19.683], [8.099, 2.51, 13.169], [8.859, 2.021, 16.887], [2.782, 9.624, 16.49], [2.341, 5.461, 14.592], [3.344, 2.468, 15.156], [9.38, 5.248, 16.814], [2.101, 8.256, 12.494], [6.79, 5.612, 15.63], [2.678, 4.106, 16.085], [0.448, 7.579, 14.922], [8.303, 6.736, 16.229], [4.575, 7.371, 18.208], [9.978, 0.701, 19.016], [10.008, 9.376, 14.997], [4.874, 6.627, 15.059], [4.645, 9.996, 16.908], [1.991, 0.495, 17.986], [9.314, 6.323, 11.909], [2.077, 8.312, 17.942]]}, "structure_after_r2SCAN": {"cell_angstrom": [10.5, 10.5, 29.0], "elements": "O O O O O O O O O Si O O Si Si O Si Si Si O O O O O O O Si O O O O O Si O O O O O O O O O O Si Si Si O Si O O O Si O O O Si Si O O Si Si Si O Si O Si Si O O Si O Si Si O Hf O O O O O O O Hf Hf O O O Hf Hf O Hf O O O Hf Hf O Hf O O O Hf O O O O O O Hf O O O O Hf O O Hf O Hf Hf O O O O Hf O Hf O O O O O Hf O Hf Hf O Hf Hf O Hf O Hf O O O Sn O O Sn O O O Ag O Sn O Sn O O Sn Ag O O Sn O", "tags": "100100010010101110101101110110001101111000110010000000101110111110110000222121121221112121122211111112121211212221111122122112111222221221222122111111111111111111111", "positions_angstrom": [[1.882, 2.467, 10.143], [7.977, 2.748, 6.805], [0.426, 9.484, 7.388], [3.588, 9.835, 12.63], [2.584, 2.646, 5.678], [4.185, 0.449, 6.139], [9.515, 9.741, 5.201], [1.681, 5.738, 9.838], [2.039, 4.202, 7.704], [7.746, 1.691, 8.001], [2.948, 10.625, 10.144], [6.371, 1.012, 7.544], [2.863, 1.484, 9.288], [0.568, 9.525, 5.761], [6.026, 7.13, 8.975], [5.496, 5.691, 9.33], [1.682, 5.326, 11.396], [9.56, 9.828, 8.176], [7.363, 7.408, 17.511], [1.297, 8.131, 5.264], [8.887, 8.316, 11.968], [4.619, 8.674, 10.51], [8.597, 4.931, 5.564], [9.715, 0.628, 13.737], [7.153, 2.112, 9.51], [0.999, 2.54, 11.493], [0.085, 3.268, 6.176], [0.631, 4.128, 11.682], [8.126, 0.259, 11.695], [8.351, 9.051, 7.42], [9.152, 0.88, 8.005], [5.559, 10.349, 6.797], [5.437, 5.688, 10.943], [0.843, 6.598, 12.044], [2.138, 6.81, 7.44], [5.382, 0.614, 10.961], [9.66, 9.481, 9.752], [5.317, 3.152, 11.241], [1.002, 2.58, 15.364], [9.245, 4.48, 8.148], [2.243, 1.184, 7.83], [7.773, 6.522, 7.515], [1.821, 6.851, 15.128], [2.047, 1.77, 14.363], [9.147, 3.828, 6.64], [1.614, 5.299, 5.381], [4.76, 4.537, 11.835], [8.038, 7.598, 5.178], [1.598, 0.23, 5.428], [6.657, 4.666, 8.775], [1.607, 3.85, 6.186], [4.051, 5.562, 8.698], [10.165, 6.702, 6.544], [6.602, 9.758, 5.657], [5.628, 1.99, 10.147], [1.216, 6.734, 6.105], [1.792, 2.005, 12.787], [1.974, 0.167, 14.705], [5.752, 8.631, 9.375], [2.69, 1.112, 6.261], [8.444, 9.423, 10.854], [3.159, 4.815, 11.807], [8.968, 1.383, 12.487], [7.142, 9.18, 9.961], [4.114, 10.085, 11.168], [8.066, 5.465, 8.696], [4.357, 2.128, 9.106], [10.1, 1.784, 11.383], [8.619, 6.443, 6.142], [5.19, 9.317, 8.029], [2.451, 5.576, 8.452], [8.099, 9.102, 5.808], [5.768, 3.964, 21.603], [4.298, 7.465, 22.99], [3.002, 2.218, 23.365], [7.006, 3.953, 17.814], [5.444, 9.214, 23.416], [4.419, 9.444, 19.235], [8.567, 6.002, 10.152], [8.297, 3.966, 21.413], [1.779, 6.059, 16.561], [6.884, 5.714, 21.894], [1.633, 2.218, 21.89], [1.935, 2.24, 19.818], [7.073, 5.775, 19.683], [8.321, 8.53, 14.977], [1.635, 9.216, 21.888], [7.119, 4.059, 14.036], [10.696, 2.214, 23.417], [3.271, 0.647, 19.312], [10.082, 3.576, 18.447], [3.003, 9.219, 23.363], [3.001, 5.721, 23.364], [4.298, 0.464, 22.993], [8.33, 4.086, 19.353], [4.462, 4.777, 16.478], [5.792, 5.622, 17.634], [8.529, 5.684, 13.544], [6.483, 2.675, 15.222], [3.023, 7.963, 14.997], [5.922, 9.081, 17.911], [3.048, 7.466, 21.406], [1.905, 9.215, 19.821], [5.442, 5.714, 23.416], [7.182, 0.225, 17.709], [8.252, 5.717, 23.369], [7.573, 2.176, 19.696], [8.385, 0.306, 19.374], [0.518, 3.967, 21.604], [7.072, 9.106, 19.716], [0.519, 7.467, 21.603], [10.696, 9.216, 23.416], [9.548, 7.466, 22.996], [4.364, 5.393, 19.151], [1.946, 3.705, 17.563], [7.048, 2.133, 16.954], [9.592, 5.715, 19.591], [0.306, 2.054, 17.273], [4.296, 3.964, 22.994], [8.298, 0.466, 21.411], [9.563, 9.128, 19.677], [8.254, 2.218, 23.37], [8.299, 7.465, 21.411], [0.401, 5.471, 18.001], [1.876, 5.863, 19.554], [6.885, 2.216, 21.896], [4.414, 2.219, 18.914], [10.187, 7.501, 17.912], [-0.025, 10.164, 16.478], [3.047, 0.467, 21.407], [5.77, 0.466, 21.604], [9.55, 0.465, 22.994], [0.519, 0.466, 21.6], [1.633, 5.718, 21.89], [3.237, 7.52, 19.149], [5.444, 2.215, 23.42], [6.886, 9.216, 21.893], [0.536, 9.345, 18.271], [5.772, 7.465, 21.602], [9.548, 3.966, 22.997], [8.253, 9.219, 23.368], [8.55, 7.408, 19.282], [3.045, 3.966, 21.409], [10.695, 5.716, 23.418], [5.388, 4.668, 13.31], [3.173, 3.816, 19.264], [8.148, 2.696, 12.954], [8.914, 2.112, 16.624], [2.993, 9.687, 16.107], [2.253, 5.525, 14.253], [3.418, 2.542, 14.795], [9.528, 5.335, 16.495], [2.082, 8.398, 12.41], [6.81, 5.624, 15.544], [2.751, 4.186, 15.719], [0.416, 7.635, 14.745], [8.484, 6.719, 15.66], [4.769, 7.406, 17.789], [10.205, 0.784, 18.733], [10.02, 9.492, 14.723], [4.894, 6.719, 14.634], [4.868, 10.005, 16.475], [2.166, 0.518, 17.596], [9.331, 6.416, 11.904], [2.278, 8.386, 17.537]]}, "run_times": ["melt and quench of 2 cells with the learned potential PET-MAD, 64 runs (165 atoms): 2,189 to 5,012 s each on 4 vCPUs (AMD EPYC, Intel Xeon).", "r²SCAN relaxation, 127 runs (165 atoms): 136 to 1,533 s each on 16 vCPUs (AMD EPYC, Intel Xeon).", "HSE06 single point, 4 runs (165 atoms): 758 to 1,166 s each on 16 vCPUs (Intel Xeon)."]}